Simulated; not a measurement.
{"formula": "MnAsSe4", "space_group": "C2/m", "property": "lattice thermal conductivity", "of": {"temperature_K": 300}, "method": {"name": "the phonons' Boltzmann equation with three-phonon, four-phonon and isotope scattering but none by electrons or spins, and wave-like tunnelling between branches, on forces from r²SCAN+rVV10", "program": "The DFT code, phono3py 4.13 and FourPhonon 1.3, with our own scripts for the force constants", "known_error": "In our test on six metals, against the lattice's part in published calculations that have the electrons' scattering, three came within 15% and three were about 2 to 4 times too high, and four carbides and nitrides that we checked for their high values were 4 to 9 times too high."}, "notes": ["The crystal is taken as perfectly ordered, and any mixing of its elements on one kind of site, as in a solid solution, would usually lower the conductivity, and greatly if their masses differ widely.", "The conductivity is a mean over directions, for the perfect lattice as it is at 0 K, whether or not that survives to this temperature.", "The force constants were fitted to the forces in 244 randomly displaced supercells, without the long-range forces of Born charges, which need a gap.", "Across weak bonds the value is the least sure: in three layered crystals, other random supercells moved it by 11 to 24%, and the ratio of the best direction to the worst by up to 37%.", "The forces are those of the ferromagnetic state that was calculated, at 0 K. Heat that the spins carry is left out, and so is their scattering of phonons. That scattering would lower the lattice's part, above all where the spins are disordered.", "The strongest bonds set the cubic forces' share, which says little of a loosely held atom.", "The carriers' medians are weighted by the heat that each mode carries, and that of the free path needn't be the product of the other two. These medians follow whichever modes still carry the heat, so more scattering can raise them.", "The carriers' speed along a direction is only its part that way, and the figures that name no direction are of the mean.", "Branches are counted from the lowest at each wavevector.", "The phonons' mesh has 2,090 wavevectors, and a listed mode's share of the heat is that of all its equivalent wavevectors together. The modes nearest Γ also stand for the longer waves that the mesh misses, so their shares, and those of the lowest frequencies, depend on the mesh.", "Tunnelling between branches is in the conductivity, and is left out of the shares of the heat and of the medians.", "The grains' walls are taken to scatter every phonon. The values by axis within one grain include tunnelling.", "An element's sites are numbered in the order in which the structure lists them.", "The heat capacity and the diffusivity too are the vibrations' alone.", "The supercells' electrons are smeared by 0.2 eV, which weakens any anomaly that comes from the Fermi surface.", "Wavevectors q are in the reciprocal axes of the conventional cell.", "The remaining notes are on the crystal's structure and ground state.", "Without a U, r²SCAN+rVV10 can turn an insulating sulfide or selenide with moments into a metal, as r²SCAN did GaV₄S₈ in our tests, though most such metals had no gap in HSE06 either.", "r²SCAN+rVV10 can give a metal moments that are too large, or that the real one lacks, and can choose the wrong order."], "structure": {"cell": {"a": 12.025, "b": 3.58, "c": 6.277, "beta": 99.12}, "sites": [["Mn", "2a", 0, 0, 0], ["As", "2d", 0, 0.5, 0.5], ["Se", "4i", 0.124, 0, 0.3515], ["Se", "4i", 0.3813, 0, 0.1194]], "relaxed_in": "r²SCAN+rVV10", "starting_structure": "a calculated one from the Alexandria database"}, "values": {"conductivity_W_per_m_K": 9.6, "conductivity_by_axis_W_per_m_K": {"a": 1.8, "b": 14, "c": 14}, "principal_conductivities_W_per_m_K": [1.5, 14, 14], "isotopically_pure_conductivity_W_per_m_K": 9.8, "conductivity_in_100_nm_grains_W_per_m_K": 6.2, "conductivity_by_axis_within_one_100_nm_grain_W_per_m_K": {"a": 0.92, "b": 9.1, "c": 8.7}, "frequency_below_which_heat_is_carried_in_100_nm_grains_cm-1": {"50%": 68, "90%": 133}, "percent_of_heat_by_the_lowest_three_branches_in_100_nm_grains": 64, "lattice_thermal_diffusivity_mm2_per_s": 5.4, "isochoric_heat_capacity_MJ_per_m3_K": 1.77, "heat_carriers": {"median_free_path_nm": 41, "median_speed_km_per_s": 2.3, "median_lifetime_ps": 15, "percent_of_heat_capacity_that_carries_half_the_heat": 3.3}, "heat_carriers_along_the_best_direction": {"median_speed_km_per_s": 2.1, "median_lifetime_ps": 16, "percent_of_heat_capacity_that_carries_half_the_heat": 1.9}, "heat_carriers_along_the_worst_direction": {"median_speed_km_per_s": 1.3, "median_lifetime_ps": 55, "percent_of_heat_capacity_that_carries_half_the_heat": 0.14}, "frequency_below_which_heat_is_carried_cm-1": {"50%": 55, "90%": 115}, "percent_of_heat_by_frequency_cm-1": {"0 to 20": 9, "20 to 40": 23, "40 to 60": 21, "60 to 80": 18, "80 to 100": 13, "100 to 120": 7, "120 to 140": 3, "140 to 160": 1, "over 160": 5}, "percent_of_heat_by_branch": {"1": 16, "2": 26, "3": 31, "4": 10, "5": 8, "6": 2, "7 to 18": 7}, "modes_that_carry_the_most_heat": [{"branch": 3, "at": "q = (1/5, 1/19, 0)", "equivalent_wavevectors": 4, "frequency_cm-1": 23, "speed_km_per_s": 3.8, "lifetime_ps": 88, "percent_of_heat": 1.4}, {"branch": 3, "at": "q = (0, 0, 1/11)", "equivalent_wavevectors": 2, "frequency_cm-1": 22, "speed_km_per_s": 4.6, "lifetime_ps": 110, "percent_of_heat": 1.4}, {"branch": 3, "at": "q = (0, 1/19, 0)", "equivalent_wavevectors": 2, "frequency_cm-1": 21, "speed_km_per_s": 4.3, "lifetime_ps": 100, "percent_of_heat": 1.1}, {"branch": 3, "at": "q = (1/5, 0, 0)", "equivalent_wavevectors": 2, "frequency_cm-1": 14, "speed_km_per_s": 2.4, "lifetime_ps": 250, "percent_of_heat": 1.0}, {"branch": 3, "at": "q = (1/5, 0, −1/11)", "equivalent_wavevectors": 2, "frequency_cm-1": 25, "speed_km_per_s": 4.3, "lifetime_ps": 84, "percent_of_heat": 0.9}, {"branch": 3, "at": "q = (0, 1/19, 1/11)", "equivalent_wavevectors": 4, "frequency_cm-1": 31, "speed_km_per_s": 4.5, "lifetime_ps": 45, "percent_of_heat": 0.9}, {"branch": 3, "at": "q = (1/5, 1/19, −1/11)", "equivalent_wavevectors": 4, "frequency_cm-1": 32, "speed_km_per_s": 4.3, "lifetime_ps": 46, "percent_of_heat": 0.9}, {"branch": 3, "at": "q = (1/5, 0, 1/11)", "equivalent_wavevectors": 2, "frequency_cm-1": 24, "speed_km_per_s": 4.0, "lifetime_ps": 90, "percent_of_heat": 0.7}], "heat_capacity_weighted_anharmonic_linewidth_percent_of_frequency": 0.89, "cubic_forces_at_classical_thermal_displacements_percent_of_harmonic": 19, "four_phonon_percent_of_heat_carrying_phonons_scattering": 6, "tunnelling_percent_of_conductivity": 1}, "ground_state": {"method": "r²SCAN+rVV10", "program": "dft", "energy_above_hull_meV_per_atom": 46, "magnetic_order": "ferromagnetic"}, "notes_on_the_results": {"notes": ["The direction of the lowest principal value lies along the normal to b and c.", "In r²SCAN+rVV10 the crystal has no gap, or one of under 0.1 eV. Heat that electrons carry, which is most of a good metal's, is left out, and so is their scattering of phonons. In our test, InAs, InSb and black phosphorus, whose calculated gaps are under 0.1 eV, came within 13% of their measured conductivities. Cu, TiC and θ-TaN came within 15% of the lattice's part in published calculations that have that scattering, but W was 4 times as high. Al was about 2 to 3.5 times as high as published even without it. TiN, HfN, TaC and NbC, which were checked for their high values, were 4 to 9 times as high as published lattice parts.", "The conductivity would be 8% higher without four-phonon scattering, and 8% lower in the relaxation-time approximation.", "Our own correction for the longest sound waves, which phono3py's mesh samples poorly, gives 6% of the conductivity.", "By the fitted force constants, the lowest optical mode at Γ is 90 cm⁻¹, moving the atoms mostly along b, with 69% of its kinetic energy on Se (42% on Se2 and 27% on Se1) and 21% on As; and the lowest mode of the waves that double the cell, at the zone-boundary point q = (1, 0, 0), is 20 cm⁻¹, moving the atoms mostly along b, with 71% of its kinetic energy on Se (35% on Se2 and 35% on Se1), 17% on As and 13% on Mn. Under 40 cm⁻¹ the fit can be off by tens of cm⁻¹, and can hide a weak instability. A mode can be low because its atoms are heavy, so these shares needn't show which atom is held most loosely.", "A separate calculation of its harmonic spectrum, by frozen waves, found no imaginary mode at its own wavevectors."]}, "run_times": {"this_property": ["Drawing of randomly displaced supercells: 1 s on 4 vCPUs (Intel Xeon).", "r²SCAN+rVV10 single point, 248 runs (spin-polarised): from 20 s (18 atoms, 42 k-points) to 2.0 min (30 atoms, 32 k-points) on 16 vCPUs, summing to 2.5 h.", "phono3py and FourPhonon, phonon Boltzmann transport with three-phonon scattering and randomly sampled four-phonon processes, after a fit of force constants to given forces (6 atoms, 2,090 three-phonon q-points): 4.9 min on 16 vCPUs (AMD EPYC).", "Together these used 41 vCPU-hours."]}}